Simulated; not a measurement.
{"material": "amorphous SiO₂/largely crystalline HfO₂ with an oxide layer of 50% Mg and 50% Th", "family": "dipole layers between amorphous silica and largely crystalline hafnia", "design": {"dopant": "Th", "codopant": "Mg", "share": 50}, "added_cations_1e14_per_cm2": {"Mg": 3.63, "Th": 3.63}, "method": "Learned potentials made this structure. NEP89 quenched the two films, and PET-MAD relaxed them, and then, with every mass set to 25 u, melted the middle of the stack at 5000 K, held it at 3200 K for 4.5 ps, cooled it to 1400 K in 9 ps and then to 100 K, and relaxed it. r²SCAN at 500 eV (PAW, Γ point, dipole correction) then relaxed it for up to 12 steps, towards 0.12 eV/Å. Atoms tagged 0 stayed where the potentials put them, and those tagged 2 moved as one body. The undoped stacks' and crystalline oxides' values were calculated beforehand in the DFT code, with the same PAW files. A threshold shift is the vacuum step of a blank, which is the same stack with a layer of HfO₂, less this stack's.", "check_against_measurements": "This method missed its check: for six elements, differences between mean shifts were 0.32 V off, where 0.25 was allowed and predicting no change gives 0.44. That supports a large change's direction, and not its size. The other quantities are unchecked. No measured shift was compared for Th.", "limits": "There is no silicon channel, gate metal or fixed charge, and the layer was put at the interface by hand. The potentials have no explicit long-range electrostatics. PET-MAD's energies favour large dipoles more than r²SCAN's do, so it probably exaggerates differences between layers. The slab's free faces can set its gap. The melt's height is fixed by an assumed volume for each oxide, which the added thickness mostly repeats.", "note": "This is one small glass. Its step scatters from glass to glass by 0.6 to 1.2 V, depending on the layer, so only the mean of many is a prediction. A state's shares are as the DFT code divides it among the atoms, and another division would give other shares.", "zero_of_the_shifts": "The blank only adds HfO₂ to HfO₂, which should shift nothing, yet its vacuum step lies 0.26 ± 0.05 V from that of the stack with no layer, for an unknown cause. So the zero of these shifts is unsure by about that much, and those from the blank were mostly more negative than the measured ones.", "threshold_shift_of_all_cells_V": {"mean": -0.279, "standard_error": 0.066, "cells": 128, "mean_from_the_stack_with_no_layer": -0.014}, "r2SCAN": {"vacuum_step_hafnia_less_silica_eV": -1.001, "slab_gap_eV": 4.161, "highest_filled_state_shares": {"O": 0.94, "Si": 0.01, "Hf": 0.02, "Th": 0.02, "Mg": 0.01}, "lowest_empty_state_shares": {"O": 0.39, "Si": 0.0, "Hf": 0.6, "Th": 0.01, "Mg": 0.0}, "threshold_shift_V": -0.549, "largest_force_left_eV_per_angstrom": 0.105, "dopants": {"Mg": {"effective_coordination_number": 4.29, "oxygen_bond_angstrom": 2.01, "share_of_its_oxygens_on_Si": 0.11, "share_of_its_oxygens_on_Hf": 0.83}, "Th": {"effective_coordination_number": 4.95, "oxygen_bond_angstrom": 2.295, "share_of_its_oxygens_on_Si": 0.47, "share_of_its_oxygens_on_Hf": 0.58}}, "Si_O_Si_bridges": 43, "oxygens_on_one_Si": 10, "O_O_bonds": 0}, "structure_from_the_learned_potentials": {"cell_angstrom": [10.5, 10.5, 29.0], "elements": "O O Si O O O O O O O Si O O O Si Si O O Si Si O O Si Si O O Si O Si Si O Si Si Si Si Si O Si Si O Si O Si O O O O O Si O O O O O O Si O O O O O O O Si O O Si O O O O O Hf O O Hf O O O O O Hf Hf Hf O Hf O O O O Hf O O O Hf O O Hf Hf O O O O O O O Hf O O O Hf Hf Hf O O O O O O O O Hf O O O Hf Hf Hf O Hf O Hf O O Hf O O O O Hf Hf Hf O O O Th Mg O O O Mg Th O O Th O Mg O Th O O O Mg O", "tags": "01011101001011010000100101111100011100000000010100001111011111011111100021121221221111222221221111221121121221112112212122112112122221121122122111111111111111111111", "positions_angstrom": [[8.918, 8.432, 8.4], [2.959, 0.491, 12.09], [9.775, 1.052, 7.167], [6.846, 9.429, 9.623], [10.228, 7.731, 12.429], [5.454, 0.265, 11.285], [4.837, 8.443, 7.998], [8.381, 6.008, 13.069], [6.283, 1.078, 8.614], [0.777, 1.049, 6.579], [9.069, 6.771, 11.849], [5.702, 6.305, 5.57], [1.109, 10.172, 10.454], [4.991, 6.888, 10.014], [7.134, 6.383, 6.442], [10.444, 8.005, 14.03], [3.78, 4.45, 5.315], [2.109, 9.531, 5.454], [1.842, 8.138, 6.296], [5.511, 2.351, 7.969], [9.195, 9.717, 10.64], [2.535, 3.349, 7.269], [4.111, 5.93, 5.966], [8.318, 4.606, 10.475], [6.579, 3.515, 7.746], [1.011, 6.713, 14.395], [10.193, 0.397, 10.294], [4.187, 5.277, 11.727], [8.517, 1.98, 11.944], [8.254, 8.718, 9.83], [4.159, 5.885, 7.59], [8.142, 3.76, 7.468], [2.794, 3.078, 8.838], [3.552, 1.709, 13.048], [2.904, 4.346, 11.506], [1.303, 5.087, 14.042], [8.94, 2.442, 6.867], [2.239, 0.499, 6.153], [9.228, 8.556, 6.81], [8.087, 7.658, 6.04], [5.133, 6.892, 8.433], [8.111, 5.044, 6.443], [3.501, 2.99, 6.004], [4.367, 2.756, 9.037], [4.866, 2.257, 6.494], [10.047, 1.414, 11.609], [2.849, 6.98, 5.647], [6.773, 5.128, 10.727], [3.508, 9.333, 8.328], [3.264, 0.193, 7.434], [6.653, 6.576, 7.984], [2.259, 8.384, 7.865], [7.983, 7.598, 10.946], [1.664, 4.836, 12.469], [3.481, 2.933, 12.012], [2.522, 0.416, 10.513], [0.204, 7.961, 6.352], [2.437, 4.26, 9.925], [7.647, 1.346, 10.753], [5.81, 7.028, 12.566], [6.559, 8.922, 14.626], [8.203, 1.669, 13.514], [8.663, 4.085, 8.979], [6.48, 0.432, 10.094], [3.534, 9.832, 9.844], [9.514, 5.681, 10.736], [5.542, 6.05, 11.298], [2.194, 1.738, 9.598], [0.313, 4.028, 14.742], [9.102, 10.183, 6.558], [2.8, 1.732, 5.222], [9.939, 0.973, 8.787], [10.341, 8.01, 23.352], [5.129, 10.396, 20.134], [10.386, 10.124, 18.106], [6.84, 2.763, 23.354], [9.038, 0.293, 16.056], [1.594, 4.056, 23.726], [3.341, 1.287, 21.964], [2.399, 7.47, 17.016], [10.339, 9.262, 21.768], [3.341, 2.761, 23.352], [6.705, 2.373, 15.095], [10.265, 8.893, 19.686], [8.277, 2.652, 16.364], [8.389, 6.549, 18.238], [8.591, 1.617, 23.778], [3.341, 6.538, 21.966], [6.842, 6.537, 21.966], [8.589, 9.306, 23.726], [8.591, 5.425, 22.253], [6.91, 0.274, 18.065], [10.342, 6.54, 21.962], [1.59, 1.615, 23.776], [1.56, 0.813, 18.32], [8.265, 2.809, 19.161], [3.374, 10.373, 18.107], [10.144, 3.833, 19.637], [3.341, 8.012, 23.353], [5.09, 1.615, 23.778], [1.601, 10.378, 20.15], [8.432, 7.929, 19.902], [10.34, 1.289, 21.965], [2.757, 2.518, 18.392], [0.599, 9.483, 14.22], [5.091, 6.865, 23.778], [3.235, 7.042, 15.33], [6.84, 9.261, 21.769], [10.34, 4.012, 21.772], [3.536, 8.502, 14.084], [6.855, 9.209, 19.458], [8.772, 1.094, 18.065], [6.842, 8.01, 23.353], [1.237, 1.581, 16.423], [1.814, 7.812, 19.731], [5.086, 4.056, 23.726], [8.587, 4.057, 23.728], [0.058, 4.763, 17.907], [6.841, 1.288, 21.966], [5.102, 2.172, 16.442], [8.593, 6.865, 23.778], [5.091, 0.175, 22.253], [6.385, 4.136, 14.601], [1.559, 4.905, 20.061], [3.34, 4.012, 21.768], [3.508, 3.944, 19.66], [6.739, 4.021, 19.665], [1.589, 0.176, 22.251], [5.0, 5.23, 20.179], [5.09, 5.426, 22.254], [5.09, 9.306, 23.726], [8.589, 0.176, 22.253], [6.84, 4.01, 21.77], [8.627, 5.203, 20.066], [3.485, 9.107, 19.666], [1.589, 9.306, 23.724], [8.483, 5.805, 16.351], [5.07, 7.999, 19.156], [3.341, 9.26, 21.769], [10.341, 2.761, 23.354], [1.509, 6.336, 18.383], [1.59, 5.426, 22.254], [1.589, 6.865, 23.778], [0.074, 2.041, 18.972], [9.102, 7.962, 14.895], [3.102, 3.061, 16.172], [9.527, 4.214, 16.242], [8.643, 10.457, 19.996], [2.452, 1.981, 14.22], [5.004, 6.589, 16.015], [5.017, 6.369, 18.025], [7.046, 6.42, 14.747], [2.753, 5.031, 14.869], [4.966, 1.323, 13.758], [0.008, 1.039, 14.629], [8.529, 3.538, 11.658], [5.065, 1.105, 18.325], [10.279, 7.356, 18.275], [5.221, 9.324, 12.999], [7.39, 8.156, 17.598], [5.195, 2.775, 19.383], [6.691, 5.373, 18.245], [7.981, 9.171, 15.977], [3.321, 5.108, 17.994]]}, "structure_after_r2SCAN": {"cell_angstrom": [10.5, 10.5, 29.0], "elements": "O O Si O O O O O O O Si O O O Si Si O O Si Si O O Si Si O O Si O Si Si O Si Si Si Si Si O Si Si O Si O Si O O O O O Si O O O O O O Si O O O O O O O Si O O Si O O O O O Hf O O Hf O O O O O Hf Hf Hf O Hf O O O O Hf O O O Hf O O Hf Hf O O O O O O O Hf O O O Hf Hf Hf O O O O O O O O Hf O O O Hf Hf Hf O Hf O Hf O O Hf O O O O Hf Hf Hf O O O Th Mg O O O Mg Th O O Th O Mg O Th O O O Mg O", "tags": "01011101001011010000100101111100011100000000010100001111011111011111100021121221221111222221221111221121121221112112212122112112122221121122122111111111111111111111", "positions_angstrom": [[8.918, 8.432, 8.4], [2.946, 0.491, 12.049], [9.775, 1.052, 7.167], [6.83, 9.437, 9.688], [10.291, 7.741, 12.312], [5.4, 0.399, 11.222], [4.837, 8.443, 7.998], [8.471, 5.978, 12.993], [6.283, 1.078, 8.614], [0.777, 1.049, 6.579], [9.124, 6.77, 11.781], [5.702, 6.305, 5.57], [1.103, 10.156, 10.431], [4.999, 6.897, 10.012], [7.134, 6.383, 6.442], [10.484, 8.013, 13.917], [3.78, 4.45, 5.315], [2.109, 9.531, 5.454], [1.842, 8.138, 6.296], [5.511, 2.351, 7.969], [9.182, 9.726, 10.645], [2.535, 3.349, 7.269], [4.111, 5.93, 5.966], [8.337, 4.634, 10.458], [6.579, 3.515, 7.746], [1.019, 6.702, 14.293], [10.193, 0.39, 10.282], [4.193, 5.299, 11.714], [8.529, 2.009, 11.893], [8.249, 8.724, 9.829], [4.159, 5.885, 7.59], [8.142, 3.76, 7.468], [2.794, 3.078, 8.838], [3.585, 1.731, 12.934], [2.925, 4.364, 11.437], [1.315, 5.088, 13.925], [8.94, 2.442, 6.867], [2.239, 0.499, 6.153], [9.228, 8.556, 6.81], [8.087, 7.658, 6.04], [5.133, 6.892, 8.433], [8.111, 5.044, 6.443], [3.501, 2.99, 6.004], [4.367, 2.756, 9.037], [4.866, 2.257, 6.494], [10.062, 1.417, 11.59], [2.849, 6.98, 5.647], [6.779, 5.118, 10.704], [3.508, 9.333, 8.328], [3.264, 0.193, 7.434], [6.653, 6.576, 7.984], [2.259, 8.384, 7.865], [7.998, 7.581, 10.915], [1.657, 4.837, 12.354], [3.531, 2.939, 11.882], [2.511, 0.41, 10.48], [0.204, 7.961, 6.352], [2.444, 4.297, 9.867], [7.676, 1.368, 10.703], [5.851, 7.026, 12.531], [6.592, 8.958, 14.467], [8.187, 1.678, 13.44], [8.663, 4.085, 8.979], [6.48, 0.466, 10.088], [3.523, 9.812, 9.843], [9.552, 5.697, 10.651], [5.56, 6.046, 11.279], [2.18, 1.742, 9.586], [0.356, 3.991, 14.594], [9.102, 10.183, 6.558], [2.8, 1.732, 5.222], [9.939, 0.973, 8.787], [10.375, 7.915, 23.097], [5.148, 10.313, 19.874], [10.416, 10.018, 17.863], [6.874, 2.667, 23.099], [9.098, 0.312, 15.853], [1.627, 3.96, 23.471], [3.374, 1.192, 21.71], [2.479, 7.431, 16.9], [10.373, 9.166, 21.513], [3.374, 2.665, 23.097], [6.718, 2.395, 14.984], [10.297, 8.803, 19.444], [8.276, 2.639, 16.252], [8.403, 6.486, 18.029], [8.625, 1.521, 23.524], [3.374, 6.442, 21.712], [6.876, 6.442, 21.711], [8.623, 9.21, 23.471], [8.625, 5.329, 21.999], [6.947, 0.195, 17.804], [10.375, 6.444, 21.708], [1.623, 1.519, 23.522], [1.586, 0.707, 18.072], [8.315, 2.735, 18.967], [3.393, 10.263, 17.837], [10.189, 3.742, 19.394], [3.375, 7.916, 23.099], [5.124, 1.519, 23.523], [1.64, 10.289, 19.901], [8.448, 7.866, 19.667], [10.374, 1.193, 21.711], [2.796, 2.389, 18.246], [0.685, 9.462, 14.101], [5.125, 6.769, 23.523], [3.26, 7.041, 15.182], [6.874, 9.165, 21.515], [10.374, 3.916, 21.517], [3.539, 8.511, 13.96], [6.875, 9.136, 19.202], [8.808, 1.041, 17.858], [6.876, 7.914, 23.098], [1.258, 1.58, 16.234], [1.838, 7.716, 19.545], [5.12, 3.96, 23.472], [8.621, 3.962, 23.473], [0.168, 4.637, 17.673], [6.875, 1.192, 21.712], [5.114, 2.184, 16.302], [8.627, 6.769, 23.524], [5.124, 0.079, 21.998], [6.426, 4.152, 14.468], [1.605, 4.83, 19.841], [3.374, 3.916, 21.514], [3.556, 3.837, 19.442], [6.779, 3.941, 19.412], [1.623, 0.08, 21.996], [5.038, 5.154, 19.921], [5.124, 5.33, 21.999], [5.124, 9.21, 23.472], [8.623, 0.081, 21.998], [6.874, 3.914, 21.516], [8.667, 5.13, 19.812], [3.509, 9.012, 19.403], [1.622, 9.21, 23.47], [8.585, 5.771, 16.162], [5.103, 7.909, 18.932], [3.374, 9.164, 21.514], [10.374, 2.666, 23.099], [1.541, 6.249, 18.192], [1.624, 5.33, 21.999], [1.623, 6.769, 23.524], [0.11, 1.945, 18.75], [9.123, 7.995, 14.747], [3.092, 3.073, 16.041], [9.558, 4.154, 16.058], [8.669, 10.382, 19.757], [2.464, 2.034, 14.067], [5.021, 6.567, 15.836], [5.037, 6.263, 17.829], [7.084, 6.44, 14.641], [2.776, 5.039, 14.721], [4.979, 1.33, 13.663], [0.072, 1.03, 14.427], [8.579, 3.563, 11.63], [5.086, 1.025, 18.088], [10.314, 7.24, 18.078], [5.217, 9.357, 12.902], [7.404, 8.082, 17.355], [5.248, 2.69, 19.168], [6.723, 5.279, 17.978], [8.002, 9.223, 15.811], [3.347, 4.98, 17.754]]}, "run_times": ["melt and quench of 2 cells with the learned potential PET-MAD, 64 runs (164 atoms): 2,047 to 6,307 s each on 4 vCPUs (AMD EPYC, Intel Xeon).", "r²SCAN relaxation, 128 runs (164 atoms): 174 to 1,179 s each on 16 vCPUs (AMD EPYC, Intel Xeon).", "HSE06 single point, 4 runs (164 atoms): 700 to 747 s each on 16 vCPUs (AMD EPYC)."]}